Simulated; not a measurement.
{"formula": "Ba4EuPd3O12", "space_group": "C2/m", "property": "band gap", "method": {"name": "HSE06, without phonons or spin–orbit coupling", "program": "The DFT code, with its own PAW data", "known_error": "We have no test on trivalent europium, whose empty 4f level may set the gap, and in our tests on three chalcogenides of divalent europium, whose gaps start from 4f levels, HSE06 was 1 to 1.5 eV narrower than the measured gap."}, "notes": ["HSE06 with spin–orbit coupling isn't set up here for magnets.", "Spin–orbit coupling, which is left out, splits a partly filled f shell, and may change this gap markedly.", "The remaining notes are on the crystal's structure and ground state.", "r²SCAN can make the volume of a compound of divalent Eu 5% too small. It also binds trivalent Eu too weakly, by about 0.6 eV for each Eu atom beyond its usual error, in our test against measurement.", "r²SCAN can choose the wrong magnetic order in a metal."], "caution": "The crystal's structure or ground state is in some doubt; see the notes after the results.", "structure": {"cell": {"a": 10.235, "b": 5.849, "c": 10.776, "beta": 112.54}, "sites": [["Ba", "4i", 0.1314, 0, 0.3827], ["Ba", "4i", 0.2732, 0, 0.854], ["Eu", "2a", 0, 0, 0], ["Pd", "2d", 0, 0.5, 0.5], ["Pd", "4i", 0.4294, 0, 0.2342], ["O", "4i", 0.237, 0, 0.0964], ["O", "4i", 0.3782, 0, 0.6083], ["O", "8j", 0.0052, 0.2577, 0.8541], ["O", "8j", 0.1137, 0.275, 0.6421]], "relaxed_in": "r²SCAN", "starting_structure": "a guess, made by putting other elements into another crystal's structure, and relaxing or resizing it with learned potentials"}, "values": {"band_gap_eV": 0.25, "gap_type": null, "least_direct_gap_eV": null, "band_gap_with_spin_orbit_eV": null}, "ground_state": {"method": "r²SCAN", "program": "dft", "energy_above_hull_meV_per_atom": 0, "band_gap_eV": 0.0, "magnetic_order": "ferromagnetic", "kind_of_order_is_decided_in_this_method": false}, "notes_on_the_results": {"notes": ["By itself the majority spin has a gap of 0.25 eV, and the minority spin one of 3.39.", "The band edges were sought over the whole zone, but the least direct gap wasn't.", "HSE06's state is the lowest that the DFT code found in a search among other orbitals, spin states and valences, in the ground state's cell and magnetic order.", "It lies 2.0 meV per atom below the state that HSE06 reaches without a search, which has no gap.", "So the result hangs on a very small difference in energy.", "Atoms of O whose moments are alike in size in r²SCAN, at about 0.10 μB, have from 0.02 to 0.20 μB in it.", "Its electrons have less symmetry than the structure, which wasn't relaxed in that state.", "A distortion would probably widen the gap.", "The search can miss a lower state, and doesn't try orders of the charges or orbitals that need a larger cell.", "The gap is from a k-mesh of 64 points, and changes by under 1% on one of 242.", "The remaining notes are on the crystal's structure and ground state.", "Its Eu has a moment of about 6 μB, which marks it as trivalent, or nearly so. The real trivalent ion has no moment in its ground state, since its orbital moment, which is left out here, cancels its spin. r²SCAN also puts its one empty majority-spin 4f level at or just above the Fermi level, which closes any real gap or makes it far too narrow.", "The magnetic order is undecided, since the lowest states are too close to rank with confidence.", "r²SCAN puts europium's filled 4f states too high, which often closes a gap, and then makes its magnetic order unreliable. In that functional the crystal's electrons nearly fill whole bands, so the real one may well be a semiconductor."]}, "run_times": {"this_property": ["HSE06 single point (20 atoms, 64 k-points, spin-polarised): 2.2 min on 16 vCPUs (Intel Xeon).", "HSE06 search for a lower state of the electrons (20 atoms, 64 k-points, spin-polarised): 46 min on 16 vCPUs (Intel Xeon).", "HSE06 single point with a search for the band edges (20 atoms, 64 k-points, spin-polarised): 5.2 min on 16 vCPUs (Intel Xeon).", "HSE06 single point with a search for the band edges, on a denser k-mesh (20 atoms, 242 k-points, spin-polarised): 12 min on 16 vCPUs (Intel Xeon).", "Together these used 18 vCPU-hours."]}}